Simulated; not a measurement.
{"formula": "CdRh2O4", "space_group": "Fd-3m", "property": "elastic stiffness", "method": {"name": "r²SCAN, from the stresses under strains of about 1% with the atoms relaxed, at 0 K", "program": "dft", "known_error": "In our tests of r²SCAN on semiconductors and insulators without moments, the bulk modulus was typically 6% from the measured one (167 crystals), and the shear modulus 4%, mostly too high (57)."}, "notes": ["The constants are the independent ones, in Voigt's notation.", "The first three moduli are a polycrystal's, as Hill's means of Reuss's and Voigt's bounds, and they give the sound speeds and the Debye temperature. The hydrostatic bulk modulus is a single crystal's, in the limit of zero pressure. The minimum conductivity is Cahill's estimate of what vibrations alone would carry in the same solid fully disordered, at high temperature, and isn't the crystal's.", "An elastically stable crystal can still have unstable vibrations.", "The remaining notes are on the crystal's structure and ground state.", "The gap of an oxide of Zn, Cd, In or tetravalent Sn in r²SCAN is often half the real one."], "structure": {"origin_choice": 2, "cell": {"a": 8.795}, "sites": [["Cd", "8a", 0.125, 0.125, 0.125], ["Rh", "16d", 0.5, 0.5, 0.5], ["O", "32e", 0.2679, 0.2679, 0.2679]], "relaxed_in": "r²SCAN", "starting_structure": "a measured one from the Crystallography Open Database"}, "values": {"bulk_modulus_GPa": 189, "shear_modulus_GPa": 43.9, "young_modulus_GPa": 122, "poisson_ratio": 0.39, "elastically_stable": true, "elastic_constants_GPa": {"C11": 226, "C12": 170, "C44": 59.1}, "density_g_per_cm3": 7.46, "hydrostatic_bulk_modulus_GPa": 189, "bulk_modulus_bounds_GPa": [189, 189], "shear_modulus_bounds_GPa": [41.1, 46.7], "universal_anisotropy_index": 0.69, "bulk_over_shear_modulus": 4.3, "young_moduli_along_x_y_z_GPa": [80.4, 80.4, 80.4], "linear_compressibilities_along_x_y_z_per_TPa": [1.77, 1.77, 1.77], "longitudinal_sound_speed_km_per_s": 5.76, "transverse_sound_speed_km_per_s": 2.43, "mean_sound_speed_km_per_s": 2.74, "debye_temperature_K": 355, "minimum_lattice_thermal_conductivity_W_per_m_K": 1.1}, "ground_state": {"method": "r²SCAN", "program": "dft", "energy_above_hull_meV_per_atom": 0, "magnetic_order": "none"}, "run_times": {"this_property": ["r²SCAN relaxation in a fixed cell for the elastic constants, 3 runs (14 atoms, 5×5×5 k-mesh): from 7 s (1 step) to 20 s (3 steps) on 4 vCPUs, summing to 38 s."]}}